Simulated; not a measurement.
{"formula": "CeCu2Si2", "space_group": "I4/mmm", "property": "a calculation that gave no result", "of": "the elastic constants, and the bulk, shear and Young's moduli, in a hybrid", "method": {"name": "small strains in a hybrid, starting from the crystal as relaxed in r²SCANh", "program": "dft", "in_general": "The crystal is strained slightly along each independent direction, in the hybrid that relaxed it and its own magnetic order. Each cell's atoms are relaxed on a coarse k-mesh, and r²SCAN's change of stress on a fine one corrects for that, except in a magnetic or correlated insulator, or where a strain nearly closes r²SCAN's gap. The moduli are Hill's means at 0 K. The DFT code relaxes the crystal and each strained cell's atoms, and gives the stresses. Our own scripts combine them and fit the constants."}, "notes": ["Its times may leave out other runs that it had begun."], "structure": {"cell": {"a": 4.093, "c": 9.886}, "sites": [["Ce", "2a", 0, 0, 0], ["Cu", "4d", 0, 0.5, 0.25], ["Si", "4e", 0, 0, 0.3779]], "relaxed_in": "r²SCANh", "starting_structure": "a measured one from the Crystallography Open Database"}, "notes_on_the_results": {"notes": ["The electrons did not reach self-consistency."]}, "run_times": {"this_calculation": ["r²SCAN relaxation in a fixed cell for the elastic constants, 9 runs (10 atoms, 13×13×13 k-mesh, spin-polarised): from 8.3 min (3 steps) to 48 min (5 steps) on 16 vCPUs, summing to 3.5 h.", "r²SCAN relaxation in a fixed cell for the elastic constants, with its SCF unconverged, 3 runs (10 atoms, 13×13×13 k-mesh, spin-polarised): 10 to 36 min each on 16 vCPUs, summing to 61 min.", "r²SCANh relaxation in a fixed cell for the elastic constants, with its SCF unconverged, 2 runs (10 atoms, 64 k-points, spin-polarised): 60 to 83 s each on 16 vCPUs (AMD EPYC).", "Together these used 74 vCPU-hours."]}}